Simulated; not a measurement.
{"formula": "C18H14N2O3S", "space_group": "P-1", "property": "electric field gradients and quadrupole couplings", "method": {"name": "r²SCAN+rVV10", "program": "dft", "known_error": "In our tests on 74 crystals, 83 quadrupole couplings of various elements lay typically 10% from the measured ones, and within 25% four times in five, though small ones can be far off."}, "notes": ["The gradients are for atoms at rest. Vzz is the tensor's principal value of largest size. A coupling is the size of eQVzz/h, for the isotope's tabulated quadrupole moment Q (Stone, IAEA, INDC(NDS)-0833, 2021). A site's number counts its element's sites in the structure's order.", "Our tests had no ²H, and no ¹⁴N in a molecule. Where water or a CH₃, NH₃ or NH₄ group turns, a measured coupling is an average, and can be far smaller.", "The remaining notes are on the crystal's structure and ground state.", "In a crystal of molecules, the gap in r²SCAN+rVV10 was typically 35 to 45% narrower than by G₀W₀ in our tests."], "values": {"sites": {"C1": {"Vzz_1e21_V_per_m2": -2.8, "asymmetry": 0.54}, "C2": {"Vzz_1e21_V_per_m2": 1.76, "asymmetry": 0.43}, "C3": {"Vzz_1e21_V_per_m2": 1.78, "asymmetry": 0.22}, "C4": {"Vzz_1e21_V_per_m2": -2.55, "asymmetry": 0.55}, "C5": {"Vzz_1e21_V_per_m2": 2.69, "asymmetry": 0.3}, "C6": {"Vzz_1e21_V_per_m2": 2.41, "asymmetry": 0.32}, "C7": {"Vzz_1e21_V_per_m2": 0.79, "asymmetry": 0.12}, "C8": {"Vzz_1e21_V_per_m2": -2.37, "asymmetry": 0.09}, "C9": {"Vzz_1e21_V_per_m2": 3.04, "asymmetry": 0.21}, "C10": {"Vzz_1e21_V_per_m2": -2.17, "asymmetry": 0.39}, "C11": {"Vzz_1e21_V_per_m2": 3.32, "asymmetry": 0.09}, "C12": {"Vzz_1e21_V_per_m2": -2.51, "asymmetry": 0.39}, "C13": {"Vzz_1e21_V_per_m2": 2.92, "asymmetry": 0.13}, "C14": {"Vzz_1e21_V_per_m2": 2.64, "asymmetry": 0.17}, "C15": {"Vzz_1e21_V_per_m2": 2.81, "asymmetry": 0.33}, "C16": {"Vzz_1e21_V_per_m2": 3.65, "asymmetry": 0.16}, "C17": {"Vzz_1e21_V_per_m2": 2.78, "asymmetry": 0.07}, "C18": {"Vzz_1e21_V_per_m2": 3.56, "asymmetry": 0.35}, "H1": {"Vzz_1e21_V_per_m2": 2.94, "asymmetry": 0.07, "isotope": "2H", "quadrupole_coupling_size_MHz": 0.203, "highest_NQR_line_MHz": 0.156}, "H2": {"Vzz_1e21_V_per_m2": 2.96, "asymmetry": 0.1, "isotope": "2H", "quadrupole_coupling_size_MHz": 0.204, "highest_NQR_line_MHz": 0.158}, "H3": {"Vzz_1e21_V_per_m2": 2.84, "asymmetry": 0.08, "isotope": "2H", "quadrupole_coupling_size_MHz": 0.196, "highest_NQR_line_MHz": 0.151}, "H4": {"Vzz_1e21_V_per_m2": 2.9, "asymmetry": 0.04, "isotope": "2H", "quadrupole_coupling_size_MHz": 0.201, "highest_NQR_line_MHz": 0.153}, "H5": {"Vzz_1e21_V_per_m2": 2.8, "asymmetry": 0.03, "isotope": "2H", "quadrupole_coupling_size_MHz": 0.194, "highest_NQR_line_MHz": 0.147}, "H6": {"Vzz_1e21_V_per_m2": 2.79, "asymmetry": 0.03, "isotope": "2H", "quadrupole_coupling_size_MHz": 0.193, "highest_NQR_line_MHz": 0.146}, "H7": {"Vzz_1e21_V_per_m2": 2.81, "asymmetry": 0.04, "isotope": "2H", "quadrupole_coupling_size_MHz": 0.194, "highest_NQR_line_MHz": 0.148}, "H8": {"Vzz_1e21_V_per_m2": 2.89, "asymmetry": 0.07, "isotope": "2H", "quadrupole_coupling_size_MHz": 0.2, "highest_NQR_line_MHz": 0.153}, "H9": {"Vzz_1e21_V_per_m2": 2.76, "asymmetry": 0.07, "isotope": "2H", "quadrupole_coupling_size_MHz": 0.191, "highest_NQR_line_MHz": 0.147}, "H10": {"Vzz_1e21_V_per_m2": 2.76, "asymmetry": 0.1, "isotope": "2H", "quadrupole_coupling_size_MHz": 0.19, "highest_NQR_line_MHz": 0.148}, "H11": {"Vzz_1e21_V_per_m2": 2.85, "asymmetry": 0.06, "isotope": "2H", "quadrupole_coupling_size_MHz": 0.197, "highest_NQR_line_MHz": 0.151}, "H12": {"Vzz_1e21_V_per_m2": 2.88, "asymmetry": 0.06, "isotope": "2H", "quadrupole_coupling_size_MHz": 0.199, "highest_NQR_line_MHz": 0.153}, "H13": {"Vzz_1e21_V_per_m2": 2.63, "asymmetry": 0.05, "isotope": "2H", "quadrupole_coupling_size_MHz": 0.182, "highest_NQR_line_MHz": 0.139}, "H14": {"Vzz_1e21_V_per_m2": 2.92, "asymmetry": 0.04, "isotope": "2H", "quadrupole_coupling_size_MHz": 0.202, "highest_NQR_line_MHz": 0.153}, "O1": {"Vzz_1e21_V_per_m2": 11.5, "asymmetry": 0.24, "isotope": "17O", "quadrupole_coupling_size_MHz": 7.11, "highest_NQR_line_MHz": 2.11}, "O2": {"Vzz_1e21_V_per_m2": 11.5, "asymmetry": 0.22, "isotope": "17O", "quadrupole_coupling_size_MHz": 7.09, "highest_NQR_line_MHz": 2.11}, "O3": {"Vzz_1e21_V_per_m2": 25.3, "asymmetry": 0.52, "isotope": "17O", "quadrupole_coupling_size_MHz": 15.7, "highest_NQR_line_MHz": 4.49}, "N1": {"Vzz_1e21_V_per_m2": -7.79, "asymmetry": 0.19, "Vzz_axis": "at 81° to its shortest bond (to C)", "isotope": "14N", "quadrupole_coupling_size_MHz": 3.85, "highest_NQR_line_MHz": 3.07}, "N2": {"Vzz_1e21_V_per_m2": 3.45, "asymmetry": 0.54, "Vzz_axis": "towards a neighbouring O", "isotope": "14N", "quadrupole_coupling_size_MHz": 1.71, "highest_NQR_line_MHz": 1.51}, "S": {"Vzz_1e21_V_per_m2": 7.12, "asymmetry": 0.07, "isotope": "33S", "quadrupole_coupling_size_MHz": 12.0, "highest_NQR_line_MHz": 5.98}}}, "structure": {"cell": {"a": 7.838, "b": 7.988, "c": 12.343, "alpha": 83.06, "beta": 88, "gamma": 67.29}, "sites": [["C", "2i", 0.0183, 0.4096, 0.2566], ["C", "2i", 0.0218, 0.6938, 0.8108], ["C", "2i", 0.1361, 0.5717, 0.8973], ["C", "2i", 0.1632, 0.3937, 0.8792], ["C", "2i", 0.2089, 0.7659, 0.0171], ["C", "2i", 0.2197, 0.5953, 0.9912], ["C", "2i", 0.2347, 0.8182, 0.5662], ["C", "2i", 0.2669, 0.2398, 0.9489], ["C", "2i", 0.2747, 0.3445, 0.538], ["C", "2i", 0.2949, 0.2206, 0.6312], ["C", "2i", 0.2953, 0.7781, 0.1093], ["C", "2i", 0.323, 0.4373, 0.062], ["C", "2i", 0.3948, 0.6199, 0.1793], ["C", "2i", 0.3814, 0.9234, 0.4011], ["C", "2i", 0.4093, 0.4507, 0.156], ["C", "2i", 0.398, 0.8039, 0.4962], ["C", "2i", 0.4278, 0.3315, 0.4751], ["C", "2i", 0.4667, 0.0866, 0.6632], ["H", "2i", 0.0268, 0.159, 0.1994], ["H", "2i", 0.1031, 0.3715, 0.3294], ["H", "2i", 0.1346, 0.8869, 0.9616], ["H", "2i", 0.1411, 0.4493, 0.514], ["H", "2i", 0.1298, 0.9569, 0.5573], ["H", "2i", 0.1704, 0.7283, 0.5426], ["H", "2i", 0.274, 0.7782, 0.6522], ["H", "2i", 0.2467, 1.028, 0.3775], ["H", "2i", 0.2923, 0.9093, 0.1265], ["H", "2i", 0.298, 0.0995, 0.9366], ["H", "2i", 0.4109, 0.427, 0.402], ["H", "2i", 0.4622, 0.6316, 0.2516], ["H", "2i", 0.4819, -0.0082, 0.7365], ["H", "2i", 0.4882, 0.3258, 0.2068], ["O", "2i", 0.06, 0.6945, 0.3651], ["O", "2i", 0.1359, 0.0735, 0.7814], ["O", "2i", 0.4372, 0.123, 0.1057], ["N", "2i", 0.0645, 0.4062, 0.7847], ["N", "2i", 0.3429, 0.2628, 0.0387], ["S", "2i", 0.0974, 0.2364, 0.7074]], "relaxed_in": "r²SCAN+rVV10", "starting_structure": "a measured one from the Crystallography Open Database"}, "ground_state": {"method": "r²SCAN+rVV10", "program": "dft", "energy_above_hull_meV_per_atom": 275, "magnetic_order": "none"}, "notes_on_the_results": {"notes": ["By Löwdin's projections, N1's p orbital along the axis of Vzz holds 1.58 electrons, and the two across it 1.21 each on average; N2's p orbital along the axis of Vzz holds 1.03 electrons, and the two across it 1.26 each on average. These counts move charge from anions to cations, so they compare only between sites with like neighbours, and to about 0.03 electron. In our tests such counts followed large changes of a gradient, but not always those of about 10%.", "The remaining notes are on the crystal's structure and ground state.", "Its volume ends 5% smaller than in the measured structure from which it began. The calculation leaves out thermal and zero-point expansion."]}, "run_times": {"this_property": ["r²SCAN+rVV10 single point with electric field gradients (76 atoms, 75 k-points): 40 s on 16 vCPUs (Intel Xeon).", "r²SCAN+rVV10 single point (76 atoms, 75 k-points): 85 s on 16 vCPUs (Intel Xeon).", "Together these used 33 vCPU-minutes."]}}